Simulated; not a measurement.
{"material": "amorphous Ge₀.₉Sc₀.₁O₁.₄₂N₀.₃₅ on 4H-SiC", "family": "amorphous insulators on GaN and silicon carbide", "design": {"channel": "4H-SiC", "host": "Ge", "guest": "Sc", "share": 0.1, "nitrogen": 0.2}, "what": "one periodic stack of amorphous Ge₀.₉Sc₀.₁O₁.₄₂N₀.₃₅ and 4H-SiC(0001), with two interfaces", "formula": "Sc4C120Ge36H24N16O66Si120", "method": "Quenched from the melt with the learned potential PET-MAD, and partly relaxed in r²SCAN with the channel's inner planes held. The barriers use this stack's line-up, HSE06 edges for the channel, and dielectric-dependent PBE0 edges for the vibrating glass. The channel is two mirrored halves, whose backs are capped with hydrogen and face each other across a gap.", "check_against_measurements": {"summary": "Barriers for holes were compared with 18 photoemission values from three groups, mostly of simple oxides on GaN. A change of insulator within one group's values was 0.63 eV off, against 1.03 eV for predicting no change, but among the metal oxides alone it was hardly better than predicting no change. Barriers for electrons failed the same check (1.6 eV off, no better than no change), and oxynitrides, the interface's own dipole and the other properties are unchecked.", "properties": {"barrier for holes": {"bar": "missed, with an error in a change of 0.63 eV, where 0.5 was allowed and predicting no change gives 1.03", "least_change_taken_as_resolved": "0.65 eV"}}, "failed": {"barrier for electrons": "an error in a change of 1.63 eV, against a bar of 0.50 and 1.60 for predicting no change"}}, "known_limit": "Against 12 measured cases on GaN and SiC, ten of this method's conduction edges were within about 0.8 eV, as often high as low. MgO's was about 3 eV too low, and that of an oxide of Al and Ti 1.5 eV too high. So a change in the barrier for electrons between insulators was no better than predicting none.", "caveats": ["By our own rule, a cell is partly crystallised if its cations' strongest Bragg peak is over half a perfect crystal's. Glassy ones have 0.15 to 0.4 of it, and some lie between.", "The hybrid's gaps of these glasses can miss those of real films by about 2 eV either way. Silica's is 9.9 eV against a measured 8.9 (Afanas'ev and Stesmans, 2000), and MgO's barriers on GaN are 2.3 eV for holes and 0.1 for electrons, against a measured 1.2 and 2.8 (Supardan and colleagues, 2019)."], "quench_ps": 13.8, "partly_crystallised": false, "strongest_bragg_peak_of_the_cations": 0.207, "barriers_ev": {"electrons": -0.228, "holes": 2.238}, "r2scan_gap_at_one_k_point_ev": 1.525, "largest_force_left_ev_angstrom": 0.167, "structure_from_learned_potential": {"lattice_angstrom": [[9.228, 5.328, 0.0], [-9.228, 5.328, 0.0], [0.0, 0.0, 46.376]], "sites_fractional": [["Si", 0.9917, 0.4968, 0.5934], ["Si", 0.1642, 0.8333, 0.5921], ["Si", 0.0002, 0.0017, 0.5894], ["Si", 0.1646, 0.3308, 0.5906], ["Si", 0.3295, 0.6598, 0.5921], ["Si", 0.3324, 0.1653, 0.5931], ["Si", 0.4989, 0.5004, 0.5921], ["Si", 0.6655, 0.8352, 0.5918], ["Si", 0.5002, 0.0018, 0.5912], ["Si", 0.6652, 0.3349, 0.5899], ["Si", 0.8354, 0.6722, 0.5912], ["Si", 0.8331, 0.1652, 0.5888], ["C", 0.1641, 0.6636, 0.5793], ["C", 0.3331, 0.9993, 0.5782], ["C", 0.1679, 0.1675, 0.5773], ["C", 0.3326, 0.4984, 0.5775], ["C", 0.4959, 0.8311, 0.5788], ["C", 0.4971, 0.3337, 0.5781], ["C", 0.6647, 0.6671, 0.5786], ["C", 0.8312, 0.9978, 0.5764], ["C", 0.6653, 0.1662, 0.5767], ["C", 0.8319, 0.5025, 0.5774], ["C", 0.0012, 0.8347, 0.5765], ["C", 0.9994, 0.3341, 0.5777], ["Si", 0.166, 0.6659, 0.5376], ["Si", 0.3332, 0.9999, 0.5372], ["Si", 0.1673, 0.1669, 0.5368], ["Si", 0.3333, 0.4998, 0.5368], ["Si", 0.4987, 0.8327, 0.5372], ["Si", 0.499, 0.3335, 0.5371], ["Si", 0.6662, 0.6665, 0.5372], ["Si", 0.8328, 0.9991, 0.5363], ["Si", 0.666, 0.1664, 0.5363], ["Si", 0.8335, 0.5009, 0.5369], ["Si", 0.0004, 0.8333, 0.5365], ["Si", 0.0001, 0.334, 0.5369], ["C", 0.1667, 0.5, 0.5232], ["C", 0.3333, 0.8333, 0.5232], ["C", 0.1667, 1.0, 0.5232], ["C", 0.3333, 0.3333, 0.5232], ["C", 0.5, 0.6667, 0.5232], ["C", 0.5, 0.1667, 0.5232], ["C", 0.6667, 0.5, 0.5232], ["C", 0.8333, 0.8333, 0.5232], ["C", 0.6667, 1.0, 0.5232], ["C", 0.8333, 0.3333, 0.5232], ["C", 0.0, 0.6667, 0.5232], ["C", 0.0, 0.1667, 0.5232], ["Si", 0.1667, 0.5, 0.4823], ["Si", 0.3333, 0.8333, 0.4823], ["Si", 0.1667, 1.0, 0.4823], ["Si", 0.3333, 0.3333, 0.4823], ["Si", 0.5, 0.6667, 0.4823], ["Si", 0.5, 0.1667, 0.4823], ["Si", 0.6667, 0.5, 0.4823], ["Si", 0.8333, 0.8333, 0.4823], ["Si", 0.6667, 1.0, 0.4823], ["Si", 0.8333, 0.3333, 0.4823], ["Si", 0.0, 0.6667, 0.4823], ["Si", 0.0, 0.1667, 0.4823], ["C", 0.1667, 0.6667, 0.4687], ["C", 0.3333, 0.0, 0.4687], ["C", 0.1667, 0.1667, 0.4687], ["C", 0.3333, 0.5, 0.4687], ["C", 0.5, 0.8333, 0.4687], ["C", 0.5, 0.3333, 0.4687], ["C", 0.6667, 0.6667, 0.4687], ["C", 0.8333, 0.0, 0.4687], ["C", 0.6667, 0.1667, 0.4687], ["C", 0.8333, 0.5, 0.4687], ["C", 0.0, 0.8333, 0.4687], ["C", 0.0, 0.3333, 0.4687], ["Si", 0.1667, 0.6667, 0.428], ["Si", 0.3333, 0.0, 0.428], ["Si", 0.1667, 0.1667, 0.428], ["Si", 0.3333, 0.5, 0.428], ["Si", 0.5, 0.8333, 0.428], ["Si", 0.5, 0.3333, 0.428], ["Si", 0.6667, 0.6667, 0.428], ["Si", 0.8333, 0.0, 0.428], ["Si", 0.6667, 0.1667, 0.428], ["Si", 0.8333, 0.5, 0.428], ["Si", 0.0, 0.8333, 0.428], ["Si", 0.0, 0.3333, 0.428], ["C", 1.0, 0.5, 0.4146], ["C", 0.1667, 0.8333, 0.4146], ["C", 0.0, 0.0, 0.4146], ["C", 0.1667, 0.3333, 0.4146], ["C", 0.3333, 0.6667, 0.4146], ["C", 0.3333, 0.1667, 0.4146], ["C", 0.5, 0.5, 0.4146], ["C", 0.6667, 0.8333, 0.4146], ["C", 0.5, 1.0, 0.4146], ["C", 0.6667, 0.3333, 0.4146], ["C", 0.8333, 0.6667, 0.4146], ["C", 0.8333, 0.1667, 0.4146], ["Si", 1.0, 0.5, 0.3737], ["Si", 0.1667, 0.8333, 0.3737], ["Si", 0.0, 0.0, 0.3737], ["Si", 0.1667, 0.3333, 0.3737], ["Si", 0.3333, 0.6667, 0.3737], ["Si", 0.3333, 0.1667, 0.3737], ["Si", 0.5, 0.5, 0.3737], ["Si", 0.6667, 0.8333, 0.3737], ["Si", 0.5, 1.0, 0.3737], ["Si", 0.6667, 0.3333, 0.3737], ["Si", 0.8333, 0.6667, 0.3737], ["Si", 0.8333, 0.1667, 0.3737], ["C", 0.1667, 0.6667, 0.3601], ["C", 0.3333, 0.0, 0.3601], ["C", 0.1667, 0.1667, 0.3601], ["C", 0.3333, 0.5, 0.3601], ["C", 0.5, 0.8333, 0.3601], ["C", 0.5, 0.3333, 0.3601], ["C", 0.6667, 0.6667, 0.3601], ["C", 0.8333, 0.0, 0.3601], ["C", 0.6667, 0.1667, 0.3601], ["C", 0.8333, 0.5, 0.3601], ["C", 0.0, 0.8333, 0.3601], ["C", 0.0, 0.3333, 0.3601], ["H", 0.1667, 0.6667, 0.3371], ["H", 0.3333, 0.0, 0.3371], ["H", 0.1667, 0.1667, 0.3371], ["H", 0.3333, 0.5, 0.3371], ["H", 0.5, 0.8333, 0.3371], ["H", 0.5, 0.3333, 0.3371], ["H", 0.6667, 0.6667, 0.3371], ["H", 0.8333, 0.0, 0.3371], ["H", 0.6667, 0.1667, 0.3371], ["H", 0.8333, 0.5, 0.3371], ["H", 0.0, 0.8333, 0.3371], ["H", 0.0, 0.3333, 0.3371], ["Si", 0.9999, 0.5069, 0.0009], ["Si", 0.1696, 0.8423, 0.0003], ["Si", 0.0026, 0.0037, 0.0016], ["Si", 0.1709, 0.3478, 0.0001], ["Si", 0.3372, 0.6759, 0.0011], ["Si", 0.332, 0.1671, 0.0004], ["Si", 0.5011, 0.4998, 0.0002], ["Si", 0.6631, 0.8335, 0.9995], ["Si", 0.5024, 0.0042, 0.9994], ["Si", 0.6685, 0.3386, 0.9993], ["Si", 0.8351, 0.6775, 0.9983], ["Si", 0.8422, 0.1705, 0.9978], ["C", 0.1682, 0.6732, 0.0139], ["C", 0.3375, 0.005, 0.0141], ["C", 0.1679, 0.1752, 0.0133], ["C", 0.3377, 0.5073, 0.0136], ["C", 0.5026, 0.8397, 0.0142], ["C", 0.4999, 0.3334, 0.0136], ["C", 0.6654, 0.6688, 0.0134], ["C", 0.8335, 0.0012, 0.0127], ["C", 0.673, 0.1716, 0.0113], ["C", 0.833, 0.5069, 0.0127], ["C", 0.0027, 0.8389, 0.0142], ["C", 0.0007, 0.3382, 0.0137], ["Si", 0.1669, 0.668, 0.0544], ["Si", 0.3343, 0.0007, 0.0544], ["Si", 0.167, 0.1685, 0.0543], ["Si", 0.3341, 0.5011, 0.0543], ["Si", 0.5004, 0.8343, 0.0545], ["Si", 0.5001, 0.3331, 0.0542], ["Si", 0.6665, 0.667, 0.054], ["Si", 0.8331, 0.0001, 0.0539], ["Si", 0.6682, 0.1676, 0.0534], ["Si", 0.833, 0.5014, 0.0538], ["Si", 0.0002, 0.8339, 0.0545], ["Si", 0.9996, 0.3336, 0.0542], ["C", 0.1667, 0.5, 0.0677], ["C", 0.3333, 0.8333, 0.0677], ["C", 0.1667, 1.0, 0.0677], ["C", 0.3333, 0.3333, 0.0677], ["C", 0.5, 0.6667, 0.0677], ["C", 0.5, 0.1667, 0.0677], ["C", 0.6667, 0.5, 0.0677], ["C", 0.8333, 0.8333, 0.0677], ["C", 0.6667, 1.0, 0.0677], ["C", 0.8333, 0.3333, 0.0677], ["C", 0.0, 0.6667, 0.0677], ["C", 0.0, 0.1667, 0.0677], ["Si", 0.1667, 0.5, 0.1086], ["Si", 0.3333, 0.8333, 0.1086], ["Si", 0.1667, 1.0, 0.1086], ["Si", 0.3333, 0.3333, 0.1086], ["Si", 0.5, 0.6667, 0.1086], ["Si", 0.5, 0.1667, 0.1086], ["Si", 0.6667, 0.5, 0.1086], ["Si", 0.8333, 0.8333, 0.1086], ["Si", 0.6667, 1.0, 0.1086], ["Si", 0.8333, 0.3333, 0.1086], ["Si", 0.0, 0.6667, 0.1086], ["Si", 0.0, 0.1667, 0.1086], ["C", 0.1667, 0.6667, 0.1222], ["C", 0.3333, 0.0, 0.1222], ["C", 0.1667, 0.1667, 0.1222], ["C", 0.3333, 0.5, 0.1222], ["C", 0.5, 0.8333, 0.1222], ["C", 0.5, 0.3333, 0.1222], ["C", 0.6667, 0.6667, 0.1222], ["C", 0.8333, 0.0, 0.1222], ["C", 0.6667, 0.1667, 0.1222], ["C", 0.8333, 0.5, 0.1222], ["C", 0.0, 0.8333, 0.1222], ["C", 0.0, 0.3333, 0.1222], ["Si", 0.1667, 0.6667, 0.1629], ["Si", 0.3333, 0.0, 0.1629], ["Si", 0.1667, 0.1667, 0.1629], ["Si", 0.3333, 0.5, 0.1629], ["Si", 0.5, 0.8333, 0.1629], ["Si", 0.5, 0.3333, 0.1629], ["Si", 0.6667, 0.6667, 0.1629], ["Si", 0.8333, 0.0, 0.1629], ["Si", 0.6667, 0.1667, 0.1629], ["Si", 0.8333, 0.5, 0.1629], ["Si", 0.0, 0.8333, 0.1629], ["Si", 0.0, 0.3333, 0.1629], ["C", 1.0, 0.5, 0.1763], ["C", 0.1667, 0.8333, 0.1763], ["C", 0.0, 0.0, 0.1763], ["C", 0.1667, 0.3333, 0.1763], ["C", 0.3333, 0.6667, 0.1763], ["C", 0.3333, 0.1667, 0.1763], ["C", 0.5, 0.5, 0.1763], ["C", 0.6667, 0.8333, 0.1763], ["C", 0.5, 1.0, 0.1763], ["C", 0.6667, 0.3333, 0.1763], ["C", 0.8333, 0.6667, 0.1763], ["C", 0.8333, 0.1667, 0.1763], ["Si", 1.0, 0.5, 0.2172], ["Si", 0.1667, 0.8333, 0.2172], ["Si", 0.0, 0.0, 0.2172], ["Si", 0.1667, 0.3333, 0.2172], ["Si", 0.3333, 0.6667, 0.2172], ["Si", 0.3333, 0.1667, 0.2172], ["Si", 0.5, 0.5, 0.2172], ["Si", 0.6667, 0.8333, 0.2172], ["Si", 0.5, 1.0, 0.2172], ["Si", 0.6667, 0.3333, 0.2172], ["Si", 0.8333, 0.6667, 0.2172], ["Si", 0.8333, 0.1667, 0.2172], ["C", 0.1667, 0.6667, 0.2308], ["C", 0.3333, 0.0, 0.2308], ["C", 0.1667, 0.1667, 0.2308], ["C", 0.3333, 0.5, 0.2308], ["C", 0.5, 0.8333, 0.2308], ["C", 0.5, 0.3333, 0.2308], ["C", 0.6667, 0.6667, 0.2308], ["C", 0.8333, 0.0, 0.2308], ["C", 0.6667, 0.1667, 0.2308], ["C", 0.8333, 0.5, 0.2308], ["C", 0.0, 0.8333, 0.2308], ["C", 0.0, 0.3333, 0.2308], ["H", 0.1667, 0.6667, 0.2538], ["H", 0.3333, 0.0, 0.2538], ["H", 0.1667, 0.1667, 0.2538], ["H", 0.3333, 0.5, 0.2538], ["H", 0.5, 0.8333, 0.2538], ["H", 0.5, 0.3333, 0.2538], ["H", 0.6667, 0.6667, 0.2538], ["H", 0.8333, 0.0, 0.2538], ["H", 0.6667, 0.1667, 0.2538], ["H", 0.8333, 0.5, 0.2538], ["H", 0.0, 0.8333, 0.2538], ["H", 0.0, 0.3333, 0.2538], ["O", 0.8339, 0.1602, 0.6239], ["O", 0.1007, 0.7571, 0.8185], ["O", 0.8585, 0.2424, 0.7554], ["Ge", 0.8092, 0.3999, 0.6493], ["N", 0.1423, 0.1601, 0.9193], ["N", 0.3016, 0.6154, 0.7955], ["Sc", 0.1678, 0.6627, 0.6527], ["Ge", 0.5609, 0.3882, 0.9418], ["N", 0.3049, 0.4206, 0.6839], ["Ge", 0.7632, 0.5369, 0.7092], ["Sc", 0.3317, 0.0188, 0.6576], ["N", 0.8434, 0.7016, 0.9626], ["Ge", 0.6376, 0.9402, 0.8269], ["Ge", 0.2379, 0.2289, 0.8355], ["N", 0.3353, 0.6837, 0.964], ["O", 0.6819, 0.38, 0.866], ["O", 0.931, 0.2468, 0.8136], ["Ge", 0.4896, 0.8386, 0.9461], ["Sc", 0.7636, 0.1594, 0.7089], ["Ge", 0.9659, 0.4398, 0.7446], ["N", 0.1553, 0.835, 0.6293], ["O", 0.4073, 0.0977, 0.6963], ["O", 0.1537, 0.5965, 0.915], ["Ge", 0.1049, 0.7241, 0.9021], ["O", 0.7998, 0.6269, 0.8075], ["Ge", 0.9237, 0.204, 0.8503], ["O", 0.5021, 0.9921, 0.964], ["N", 0.2847, 0.1956, 0.7487], ["O", 0.6603, 0.8498, 0.6268], ["O", 0.3937, 0.5019, 0.9028], ["O", 0.9435, 0.6938, 0.7119], ["Ge", 0.8689, 0.4495, 0.8679], ["O", 0.567, 0.2222, 0.75], ["Ge", 0.5086, 0.2491, 0.8774], ["O", 0.6844, 0.8196, 0.8111], ["O", 0.7279, 0.224, 0.6682], ["O", 0.4992, 0.4817, 0.9647], ["O", 0.8324, 0.4013, 0.7183], ["O", 0.664, 0.5429, 0.9187], ["O", 0.237, 0.3075, 0.8022], ["O", 0.3101, 0.8916, 0.7844], ["O", 0.514, 0.0135, 0.6279], ["O", 0.9688, 0.2271, 0.6987], ["O", 0.6607, 0.3378, 0.9638], ["O", 0.6382, 0.0579, 0.7999], ["Ge", 0.0759, 0.9094, 0.8191], ["Ge", 0.4437, 0.8444, 0.7062], ["Ge", 0.7581, 0.7314, 0.8305], ["O", 0.873, 0.8479, 0.6721], ["O", 0.117, 0.888, 0.914], ["O", 0.317, 0.6284, 0.6291], ["Ge", 0.3183, 0.7718, 0.8105], ["O", 0.9537, 0.4936, 0.8344], ["Ge", 0.1197, 0.0258, 0.7527], ["O", 0.3197, 0.1563, 0.965], ["N", 0.9797, 0.4957, 0.6302], ["O", 0.7668, 0.5007, 0.6721], ["O", 0.7734, 0.3777, 0.7919], ["O", 0.0883, 0.2101, 0.8559], ["O", 0.9813, 0.9857, 0.7276], ["O", 0.4889, 0.5096, 0.6286], ["Ge", 0.7919, 0.2175, 0.7902], ["Ge", 0.1876, 0.7786, 0.7572], ["O", 0.1729, 0.3314, 0.6263], ["O", 0.0313, 0.9517, 0.7853], ["Ge", 0.6449, 0.3898, 0.7684], ["O", 0.0208, 0.0225, 0.9649], ["N", 0.4501, 0.2595, 0.9147], ["O", 0.1733, 0.8672, 0.9658], ["O", 0.1261, 0.9412, 0.6756], ["Ge", 0.321, 0.4625, 0.6453], ["O", 0.658, 0.6323, 0.6998], ["Ge", 0.3573, 0.3544, 0.7725], ["O", 0.9308, 0.8649, 0.843], ["Ge", 0.4139, 0.8971, 0.876], ["N", 0.3712, 0.2933, 0.8641], ["N", 0.1706, 0.3701, 0.9622], ["O", 0.512, 0.3812, 0.7915], ["Sc", 0.6631, 0.7735, 0.6672], ["N", 0.1333, 0.4402, 0.7386], ["O", 0.2306, 0.0605, 0.8307], ["Ge", 0.9422, 0.5875, 0.8046], ["N", 0.6436, 0.8251, 0.9621], ["O", 0.872, 0.1663, 0.9622], ["O", 0.226, 0.8003, 0.8732], ["O", 0.6263, 0.6204, 0.856], ["O", 0.6635, 0.3338, 0.6246], ["Ge", 0.1274, 0.3925, 0.6995], ["O", 0.3059, 0.7383, 0.7361], ["Ge", 0.0414, 0.1939, 0.9473], ["Ge", 0.4309, 0.2041, 0.725], ["O", 0.9296, 0.6059, 0.8891], ["O", 0.1069, 0.5288, 0.6838], ["O", 0.9109, 0.3139, 0.8775], ["O", 0.7324, 0.5444, 0.7481], ["O", 0.6839, 0.9709, 0.6767], ["O", 0.7621, 0.0358, 0.8547], ["O", 0.172, 0.906, 0.7366], ["Ge", 0.6842, 0.0635, 0.6459], ["O", 0.466, 0.8514, 0.9088], ["O", 0.3407, 0.8396, 0.6764], ["O", 0.5766, 0.9866, 0.7251], ["O", 0.0095, 0.5146, 0.9658], ["N", 0.419, 0.518, 0.7489], ["Ge", 0.2926, 0.5795, 0.7579], ["O", 0.0022, 0.0038, 0.6245], ["O", 0.3364, 0.158, 0.6277], ["N", 0.4517, 0.8437, 0.8406], ["O", 0.4806, 0.7042, 0.6967], ["O", 0.5214, 0.3825, 0.7118], ["N", 0.0241, 0.6029, 0.7685], ["Ge", 0.0014, 0.8588, 0.6425], ["Ge", 0.4684, 0.5234, 0.7098], ["Ge", 0.1696, 0.5389, 0.9492], ["O", 0.8442, 0.7, 0.6261], ["Ge", 0.7266, 0.7343, 0.9427], ["O", 0.687, 0.7784, 0.9078], ["Ge", 0.1715, 0.0092, 0.9438], ["Ge", 0.309, 0.3026, 0.9012], ["O", 0.5024, 0.0852, 0.8731], ["Ge", 0.5802, 0.6048, 0.8922], ["Ge", 0.9875, 0.8672, 0.702]]}, "structure_after_r2scan": {"lattice_angstrom": [[9.228, 5.328, 0.0], [-9.228, 5.328, 0.0], [0.0, 0.0, 46.376]], "sites_fractional": [["Si", 0.9908, 0.4934, 0.593], ["Si", 0.1643, 0.8302, 0.5915], ["Si", 0.9998, 0.9988, 0.5898], ["Si", 0.1643, 0.3281, 0.5903], ["Si", 0.3287, 0.6572, 0.5918], ["Si", 0.3319, 0.1621, 0.5931], ["Si", 0.499, 0.4989, 0.5917], ["Si", 0.6656, 0.834, 0.5916], ["Si", 0.4998, 0.9994, 0.591], ["Si", 0.6646, 0.3328, 0.5901], ["Si", 0.8344, 0.6686, 0.5908], ["Si", 0.8334, 0.1635, 0.5887], ["C", 0.1637, 0.6611, 0.5791], ["C", 0.3331, 0.9972, 0.5781], ["C", 0.1671, 0.1645, 0.5774], ["C", 0.3323, 0.4963, 0.5774], ["C", 0.4957, 0.829, 0.5788], ["C", 0.4966, 0.3316, 0.5783], ["C", 0.6647, 0.6659, 0.5786], ["C", 0.8316, 0.9963, 0.5766], ["C", 0.6653, 0.1648, 0.5769], ["C", 0.8308, 0.4998, 0.5772], ["C", 0.0004, 0.8323, 0.5765], ["C", 0.9994, 0.3318, 0.5775], ["Si", 0.166, 0.6654, 0.5375], ["Si", 0.3333, 0.9996, 0.5371], ["Si", 0.1671, 0.1662, 0.5368], ["Si", 0.3333, 0.4994, 0.5367], ["Si", 0.4986, 0.8322, 0.5372], ["Si", 0.4989, 0.333, 0.5372], ["Si", 0.6662, 0.6664, 0.5371], ["Si", 0.8329, 0.9988, 0.5363], ["Si", 0.666, 0.1662, 0.5364], ["Si", 0.8333, 0.5003, 0.5368], ["Si", 0.0003, 0.8331, 0.5365], ["Si", 0.0001, 0.3335, 0.5367], ["C", 0.1667, 0.5, 0.5232], ["C", 0.3333, 0.8333, 0.5232], ["C", 0.1667, 1.0, 0.5232], ["C", 0.3333, 0.3333, 0.5232], ["C", 0.5, 0.6667, 0.5232], ["C", 0.5, 0.1667, 0.5232], ["C", 0.6667, 0.5, 0.5232], ["C", 0.8333, 0.8333, 0.5232], ["C", 0.6667, 1.0, 0.5232], ["C", 0.8333, 0.3333, 0.5232], ["C", 0.0, 0.6667, 0.5232], ["C", 0.0, 0.1667, 0.5232], ["Si", 0.1667, 0.5, 0.4823], ["Si", 0.3333, 0.8333, 0.4823], ["Si", 0.1667, 1.0, 0.4823], ["Si", 0.3333, 0.3333, 0.4823], ["Si", 0.5, 0.6667, 0.4823], ["Si", 0.5, 0.1667, 0.4823], ["Si", 0.6667, 0.5, 0.4823], ["Si", 0.8333, 0.8333, 0.4823], ["Si", 0.6667, 1.0, 0.4823], ["Si", 0.8333, 0.3333, 0.4823], ["Si", 0.0, 0.6667, 0.4823], ["Si", 0.0, 0.1667, 0.4823], ["C", 0.1667, 0.6667, 0.4687], ["C", 0.3333, 0.0, 0.4687], ["C", 0.1667, 0.1667, 0.4687], ["C", 0.3333, 0.5, 0.4687], ["C", 0.5, 0.8333, 0.4687], ["C", 0.5, 0.3333, 0.4687], ["C", 0.6667, 0.6667, 0.4687], ["C", 0.8333, 0.0, 0.4687], ["C", 0.6667, 0.1667, 0.4687], ["C", 0.8333, 0.5, 0.4687], ["C", 0.0, 0.8333, 0.4687], ["C", 0.0, 0.3333, 0.4687], ["Si", 0.1667, 0.6667, 0.428], ["Si", 0.3333, 0.0, 0.428], ["Si", 0.1667, 0.1667, 0.428], ["Si", 0.3333, 0.5, 0.428], ["Si", 0.5, 0.8333, 0.428], ["Si", 0.5, 0.3333, 0.428], ["Si", 0.6667, 0.6667, 0.428], ["Si", 0.8333, 0.0, 0.428], ["Si", 0.6667, 0.1667, 0.428], ["Si", 0.8333, 0.5, 0.428], ["Si", 0.0, 0.8333, 0.428], ["Si", 0.0, 0.3333, 0.428], ["C", 1.0, 0.5, 0.4146], ["C", 0.1667, 0.8333, 0.4146], ["C", 0.0, 0.0, 0.4146], ["C", 0.1667, 0.3333, 0.4146], ["C", 0.3333, 0.6667, 0.4146], ["C", 0.3333, 0.1667, 0.4146], ["C", 0.5, 0.5, 0.4146], ["C", 0.6667, 0.8333, 0.4146], ["C", 0.5, 1.0, 0.4146], ["C", 0.6667, 0.3333, 0.4146], ["C", 0.8333, 0.6667, 0.4146], ["C", 0.8333, 0.1667, 0.4146], ["Si", 1.0, 0.5, 0.3737], ["Si", 0.1667, 0.8333, 0.3737], ["Si", 0.0, 0.0, 0.3737], ["Si", 0.1667, 0.3333, 0.3737], ["Si", 0.3333, 0.6667, 0.3737], ["Si", 0.3333, 0.1667, 0.3737], ["Si", 0.5, 0.5, 0.3737], ["Si", 0.6667, 0.8333, 0.3737], ["Si", 0.5, 1.0, 0.3737], ["Si", 0.6667, 0.3333, 0.3737], ["Si", 0.8333, 0.6667, 0.3737], ["Si", 0.8333, 0.1667, 0.3737], ["C", 0.1667, 0.6667, 0.3601], ["C", 0.3333, 0.0, 0.3601], ["C", 0.1667, 0.1667, 0.3601], ["C", 0.3333, 0.5, 0.3601], ["C", 0.5, 0.8333, 0.3601], ["C", 0.5, 0.3333, 0.3601], ["C", 0.6667, 0.6667, 0.3601], ["C", 0.8333, 0.0, 0.3601], ["C", 0.6667, 0.1667, 0.3601], ["C", 0.8333, 0.5, 0.3601], ["C", 0.0, 0.8333, 0.3601], ["C", 0.0, 0.3333, 0.3601], ["H", 0.1667, 0.6667, 0.3371], ["H", 0.3333, 0.0, 0.3371], ["H", 0.1667, 0.1667, 0.3371], ["H", 0.3333, 0.5, 0.3371], ["H", 0.5, 0.8333, 0.3371], ["H", 0.5, 0.3333, 0.3371], ["H", 0.6667, 0.6667, 0.3371], ["H", 0.8333, 0.0, 0.3371], ["H", 0.6667, 0.1667, 0.3371], ["H", 0.8333, 0.5, 0.3371], ["H", 0.0, 0.8333, 0.3371], ["H", 0.0, 0.3333, 0.3371], ["Si", 1.0, 0.5038, 0.0005], ["Si", 0.1688, 0.8387, 0.0004], ["Si", 0.0022, 0.0002, 0.0019], ["Si", 0.1703, 0.3436, 0.0], ["Si", 0.3364, 0.6722, 0.0012], ["Si", 0.3314, 0.1641, 0.0004], ["Si", 0.5017, 0.4965, 0.9993], ["Si", 0.6634, 0.8335, 0.0002], ["Si", 0.5014, 0.0018, 0.9997], ["Si", 0.668, 0.3338, 0.9993], ["Si", 0.8345, 0.6733, 0.9979], ["Si", 0.8426, 0.168, 0.9978], ["C", 0.1676, 0.6701, 0.0138], ["C", 0.3364, 0.0022, 0.0141], ["C", 0.1676, 0.1719, 0.0133], ["C", 0.3382, 0.504, 0.0131], ["C", 0.5013, 0.8372, 0.0143], ["C", 0.4998, 0.331, 0.0132], ["C", 0.6653, 0.6666, 0.0129], ["C", 0.8341, 0.9995, 0.0129], ["C", 0.6727, 0.1683, 0.0114], ["C", 0.8327, 0.5032, 0.0123], ["C", 0.0015, 0.8349, 0.0141], ["C", 0.0009, 0.336, 0.0136], ["Si", 0.1667, 0.6676, 0.0543], ["Si", 0.3341, 0.0003, 0.0544], ["Si", 0.1669, 0.1681, 0.0543], ["Si", 0.3343, 0.5004, 0.0542], ["Si", 0.5, 0.8338, 0.0546], ["Si", 0.4999, 0.3327, 0.0541], ["Si", 0.6662, 0.6663, 0.0538], ["Si", 0.8332, 0.9998, 0.0541], ["Si", 0.6684, 0.167, 0.0535], ["Si", 0.8331, 0.5008, 0.0536], ["Si", 0.9998, 0.833, 0.0544], ["Si", 0.9995, 0.3332, 0.0542], ["C", 0.1667, 0.5, 0.0677], ["C", 0.3333, 0.8333, 0.0677], ["C", 0.1667, 1.0, 0.0677], ["C", 0.3333, 0.3333, 0.0677], ["C", 0.5, 0.6667, 0.0677], ["C", 0.5, 0.1667, 0.0677], ["C", 0.6667, 0.5, 0.0677], ["C", 0.8333, 0.8333, 0.0677], ["C", 0.6667, 1.0, 0.0677], ["C", 0.8333, 0.3333, 0.0677], ["C", 0.0, 0.6667, 0.0677], ["C", 0.0, 0.1667, 0.0677], ["Si", 0.1667, 0.5, 0.1086], ["Si", 0.3333, 0.8333, 0.1086], ["Si", 0.1667, 1.0, 0.1086], ["Si", 0.3333, 0.3333, 0.1086], ["Si", 0.5, 0.6667, 0.1086], ["Si", 0.5, 0.1667, 0.1086], ["Si", 0.6667, 0.5, 0.1086], ["Si", 0.8333, 0.8333, 0.1086], ["Si", 0.6667, 1.0, 0.1086], ["Si", 0.8333, 0.3333, 0.1086], ["Si", 0.0, 0.6667, 0.1086], ["Si", 0.0, 0.1667, 0.1086], ["C", 0.1667, 0.6667, 0.1222], ["C", 0.3333, 0.0, 0.1222], ["C", 0.1667, 0.1667, 0.1222], ["C", 0.3333, 0.5, 0.1222], ["C", 0.5, 0.8333, 0.1222], ["C", 0.5, 0.3333, 0.1222], ["C", 0.6667, 0.6667, 0.1222], ["C", 0.8333, 0.0, 0.1222], ["C", 0.6667, 0.1667, 0.1222], ["C", 0.8333, 0.5, 0.1222], ["C", 0.0, 0.8333, 0.1222], ["C", 0.0, 0.3333, 0.1222], ["Si", 0.1667, 0.6667, 0.1629], ["Si", 0.3333, 0.0, 0.1629], ["Si", 0.1667, 0.1667, 0.1629], ["Si", 0.3333, 0.5, 0.1629], ["Si", 0.5, 0.8333, 0.1629], ["Si", 0.5, 0.3333, 0.1629], ["Si", 0.6667, 0.6667, 0.1629], ["Si", 0.8333, 0.0, 0.1629], ["Si", 0.6667, 0.1667, 0.1629], ["Si", 0.8333, 0.5, 0.1629], ["Si", 0.0, 0.8333, 0.1629], ["Si", 0.0, 0.3333, 0.1629], ["C", 1.0, 0.5, 0.1763], ["C", 0.1667, 0.8333, 0.1763], ["C", 0.0, 0.0, 0.1763], ["C", 0.1667, 0.3333, 0.1763], ["C", 0.3333, 0.6667, 0.1763], ["C", 0.3333, 0.1667, 0.1763], ["C", 0.5, 0.5, 0.1763], ["C", 0.6667, 0.8333, 0.1763], ["C", 0.5, 1.0, 0.1763], ["C", 0.6667, 0.3333, 0.1763], ["C", 0.8333, 0.6667, 0.1763], ["C", 0.8333, 0.1667, 0.1763], ["Si", 1.0, 0.5, 0.2172], ["Si", 0.1667, 0.8333, 0.2172], ["Si", 0.0, 0.0, 0.2172], ["Si", 0.1667, 0.3333, 0.2172], ["Si", 0.3333, 0.6667, 0.2172], ["Si", 0.3333, 0.1667, 0.2172], ["Si", 0.5, 0.5, 0.2172], ["Si", 0.6667, 0.8333, 0.2172], ["Si", 0.5, 1.0, 0.2172], ["Si", 0.6667, 0.3333, 0.2172], ["Si", 0.8333, 0.6667, 0.2172], ["Si", 0.8333, 0.1667, 0.2172], ["C", 0.1667, 0.6667, 0.2308], ["C", 0.3333, 0.0, 0.2308], ["C", 0.1667, 0.1667, 0.2308], ["C", 0.3333, 0.5, 0.2308], ["C", 0.5, 0.8333, 0.2308], ["C", 0.5, 0.3333, 0.2308], ["C", 0.6667, 0.6667, 0.2308], ["C", 0.8333, 0.0, 0.2308], ["C", 0.6667, 0.1667, 0.2308], ["C", 0.8333, 0.5, 0.2308], ["C", 0.0, 0.8333, 0.2308], ["C", 0.0, 0.3333, 0.2308], ["H", 0.1667, 0.6667, 0.2538], ["H", 0.3333, 0.0, 0.2538], ["H", 0.1667, 0.1667, 0.2538], ["H", 0.3333, 0.5, 0.2538], ["H", 0.5, 0.8333, 0.2538], ["H", 0.5, 0.3333, 0.2538], ["H", 0.6667, 0.6667, 0.2538], ["H", 0.8333, 0.0, 0.2538], ["H", 0.6667, 0.1667, 0.2538], ["H", 0.8333, 0.5, 0.2538], ["H", 0.0, 0.8333, 0.2538], ["H", 0.0, 0.3333, 0.2538], ["O", 0.8331, 0.1573, 0.6238], ["O", 0.0604, 0.758, 0.8029], ["O", 0.8593, 0.2216, 0.7568], ["Ge", 0.8085, 0.3871, 0.649], ["N", 0.1357, 0.1404, 0.9193], ["N", 0.3108, 0.5705, 0.7954], ["Sc", 0.1608, 0.6524, 0.6529], ["Ge", 0.5516, 0.3636, 0.9413], ["N", 0.3077, 0.4097, 0.6828], ["Ge", 0.7622, 0.5192, 0.7104], ["Sc", 0.3297, 0.0074, 0.6567], ["N", 0.8402, 0.692, 0.9615], ["Ge", 0.6581, 0.9295, 0.8302], ["Ge", 0.2434, 0.2125, 0.8349], ["N", 0.335, 0.6777, 0.9638], ["O", 0.6848, 0.3545, 0.8646], ["O", 0.9387, 0.2509, 0.8154], ["Ge", 0.4873, 0.8353, 0.947], ["Sc", 0.7593, 0.1417, 0.7076], ["Ge", 0.9663, 0.4146, 0.7447], ["N", 0.1551, 0.829, 0.6287], ["O", 0.3915, 0.0768, 0.6967], ["O", 0.1588, 0.5867, 0.9143], ["Ge", 0.111, 0.7147, 0.9012], ["O", 0.7658, 0.5844, 0.8074], ["Ge", 0.9397, 0.2041, 0.8514], ["O", 0.4995, 0.9889, 0.9643], ["N", 0.2765, 0.1843, 0.7475], ["O", 0.6617, 0.8524, 0.6271], ["O", 0.3833, 0.4676, 0.903], ["O", 0.9381, 0.6813, 0.7153], ["Ge", 0.8729, 0.4444, 0.8681], ["O", 0.5555, 0.1976, 0.7504], ["Ge", 0.5119, 0.2271, 0.8776], ["O", 0.684, 0.8004, 0.8117], ["O", 0.724, 0.21, 0.6676], ["O", 0.5074, 0.4795, 0.9632], ["O", 0.8301, 0.3804, 0.7193], ["O", 0.6584, 0.4963, 0.9149], ["O", 0.2305, 0.284, 0.8019], ["O", 0.3235, 0.8478, 0.7933], ["O", 0.5123, 0.0066, 0.6279], ["O", 0.9668, 0.2117, 0.6983], ["O", 0.6588, 0.3258, 0.9637], ["O", 0.649, 0.0388, 0.8027], ["Ge", 0.0467, 0.9035, 0.8164], ["Ge", 0.4311, 0.8261, 0.708], ["Ge", 0.74, 0.6958, 0.831], ["O", 0.8669, 0.8333, 0.6722], ["O", 0.1398, 0.8853, 0.9126], ["O", 0.3139, 0.6246, 0.6288], ["Ge", 0.3613, 0.7305, 0.8127], ["O", 0.9626, 0.5135, 0.8355], ["Ge", 0.1121, 0.0159, 0.7543], ["O", 0.3197, 0.1527, 0.9649], ["N", 0.9774, 0.489, 0.6297], ["O", 0.783, 0.4956, 0.6734], ["O", 0.7603, 0.3503, 0.7937], ["O", 0.1039, 0.2107, 0.8568], ["O", 0.9829, 0.9706, 0.7271], ["O", 0.4904, 0.5105, 0.6283], ["Ge", 0.7953, 0.201, 0.7916], ["Ge", 0.1773, 0.7562, 0.768], ["O", 0.1735, 0.3279, 0.6259], ["O", 0.012, 0.9834, 0.7865], ["Ge", 0.6339, 0.3626, 0.7691], ["O", 0.0212, 0.0159, 0.9652], ["N", 0.4395, 0.2242, 0.9147], ["O", 0.17, 0.8599, 0.9656], ["O", 0.1185, 0.913, 0.6761], ["Ge", 0.321, 0.4598, 0.6447], ["O", 0.6565, 0.6154, 0.6997], ["Ge", 0.3512, 0.3405, 0.7721], ["O", 0.9134, 0.8293, 0.8433], ["Ge", 0.4154, 0.8781, 0.8757], ["N", 0.3745, 0.2687, 0.8637], ["N", 0.1709, 0.3625, 0.9617], ["O", 0.5001, 0.3556, 0.7916], ["Sc", 0.6578, 0.7612, 0.6675], ["N", 0.1354, 0.4218, 0.7376], ["O", 0.2096, 0.0337, 0.8305], ["Ge", 0.9182, 0.5612, 0.8026], ["N", 0.6441, 0.8278, 0.9625], ["O", 0.8735, 0.161, 0.9621], ["O", 0.228, 0.7773, 0.8709], ["O", 0.61, 0.594, 0.8569], ["O", 0.6625, 0.3331, 0.6249], ["Ge", 0.1284, 0.375, 0.6985], ["O", 0.3023, 0.7279, 0.7405], ["Ge", 0.042, 0.1841, 0.9476], ["Ge", 0.4228, 0.1862, 0.725], ["O", 0.9317, 0.5976, 0.8901], ["O", 0.1091, 0.5113, 0.6826], ["O", 0.9262, 0.3166, 0.8775], ["O", 0.7285, 0.5193, 0.7494], ["O", 0.6865, 0.9604, 0.6766], ["O", 0.7877, 0.0292, 0.8565], ["O", 0.1716, 0.89, 0.7479], ["Ge", 0.6831, 0.0466, 0.6449], ["O", 0.4684, 0.8514, 0.9099], ["O", 0.3347, 0.8229, 0.6772], ["O", 0.5702, 0.9746, 0.7243], ["O", 0.0115, 0.5103, 0.9653], ["N", 0.4195, 0.5026, 0.7479], ["Ge", 0.2933, 0.5644, 0.7564], ["O", 0.0012, 0.9958, 0.625], ["O", 0.3346, 0.15, 0.6278], ["N", 0.4753, 0.8147, 0.8445], ["O", 0.4792, 0.6927, 0.6983], ["O", 0.5215, 0.3646, 0.7114], ["N", 0.021, 0.5637, 0.7707], ["Ge", 0.9995, 0.8483, 0.6422], ["Ge", 0.4679, 0.5063, 0.7092], ["Ge", 0.1707, 0.5309, 0.949], ["O", 0.843, 0.6929, 0.6259], ["Ge", 0.7166, 0.7262, 0.9452], ["O", 0.6622, 0.7393, 0.9098], ["Ge", 0.1742, 0.0016, 0.9434], ["Ge", 0.3017, 0.2717, 0.9001], ["O", 0.503, 0.064, 0.8689], ["Ge", 0.571, 0.5676, 0.8935], ["Ge", 0.9782, 0.8476, 0.7018]]}, "definitions": "The barrier for holes is the channel's valence edge less the insulator's, and that for electrons is the insulator's conduction edge less the channel's. By our own rule, the glass's valence edge passes over one filled level for every 20 anions, which in oxides usually puts it 0.2 to 0.7 eV under the highest, and with nitrogen can put it further. Its conduction edge passes over up to as many empty levels that are spread over fewer than ten atoms.", "run_times": ["r²SCAN and HSE06 on the channel's crystal (8 atoms): 8 s on 16 vCPUs (Intel Xeon).", "melt, quench and vibrations of the glass with PET-MAD, 6 runs (111 atoms): 2,089 to 2,262 s each on 4 vCPUs (AMD EPYC).", "r²SCAN relaxation of the glass in the DFT code, 6 runs (111 atoms): 370 to 761 s each on 16 vCPUs (AMD EPYC, Intel Xeon).", "levels of the glass in the DFT code, once with HSE06 and twice with dielectric-dependent PBE0, 6 runs (111 atoms): 310 to 1,553 s each on 16 vCPUs (AMD EPYC, Intel Xeon).", "melt and quench of the insulator on the channel with PET-MAD, 10 runs (290 atoms): 1,181 to 2,045 s each on 16 vCPUs (AMD EPYC).", "r²SCAN relaxation of the stack in the DFT code, 10 runs (386 atoms): 203 to 824 s each on 16 vCPUs (AMD EPYC, Intel Xeon)."]}